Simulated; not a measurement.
{"material": "ZrRu₂ on Si(111)", "family": "metallic compounds on silicon and germanium", "design": {"semiconductor": "Si", "face": "(111)", "contact": "ZrRu2"}, "name": "ZrRu₂ on Si(111)", "semiconductor": "Si", "semiconductor_face": "(111)", "contact": "ZrRu2", "contact_structure": "relaxed from COD 1539261", "contact_space_group": "P6_3/mmc", "spin": "none, so any magnetic order is left out", "terminating_element": null, "segregated_element": null, "method": "Periodic cells of alternating semiconductor and contact, each with two interfaces and its own orientation of the contact, which takes the strain. The learned potential PET-MAD chose each cell's endings and arrangement. Our DFT code then relaxed all but the semiconductor's middle in r²SCAN (PAW, 480 eV). A barrier joins r²SCAN's Fermi level to the bulk's HSE06 band edges through the electrostatic potential in that middle, with spin–orbit coupling in the valence edge. It and the interface energy are means of the cell's two interfaces. The interface energy is against the bulk semiconductor and the strained contact, whose strain energy is the learned potential's, at the chemical potentials given, which are in the middle of any range that is left free, and against the pure element for any added atoms. That with no reservoir has each cell at the potentials that favour it least, of those that the two crystals allow. A relaxation has settled once its forces are under 0.12 eV/Å and the next step promises under 0.03 eV, or once they are under 0.35 eV/Å and two steps have gained under 0.03 eV.", "check_against_measurements": {"summary": "This method failed its comparison with measurements on such contacts. Against published barriers of 12 compound contacts on Si and Ge, half of them sputtered nitrides and most with one reading, it was 0.30 eV off (root mean square). The difference between two contacts was 0.36 eV off, which is worse than the 0.26 eV of predicting none, and had the right sign in only 7 of 18 pairs that differ by 0.2 eV or more. Three of the nitrides, including the worst miss, had an amorphous layer at the interface, which the calculation lacks, but it fails without them too. SiGe and interface energies are unchecked. So these values are this method's, and aren't known to be a real contact's.", "properties": {}}, "notes": ["every interface is clean and at 0 K; the search lets the outer 3 to 4 Å of each crystal mix, which for a reactive metal can take up most or all of the contact, as that may be only 11 Å thick", "the search is short and can miss the lowest arrangement, and the barriers have no image lowering or band bending", "the k-mesh is shifted to leave out the zone's centre, so states at a band's very edge aren't sampled; a negative barrier means that the Fermi level lies in the band, and its size is rough", "VASP supplied the band edges' small steps from the k-mesh to the true extrema, and the spin–orbit shift"], "caution": "Some of these results are doubtful; see the notes after them.", "electron_barrier_eV": 0.33, "hole_barrier_eV": 0.79, "hse06_band_gap_eV": 1.12, "interface_energy_J_per_m2": -0.58, "interface_energy_with_no_reservoir_J_per_m2": -0.33, "values_are": "means over the cells", "cells_without_a_result": 0, "barrier_standard_error_eV": 0.1, "barrier_standard_error_is": "from the 0.14 eV by which such a contact's cells usually scatter", "chemical_potentials_against_the_elements_eV": {"Si": 0.0, "Zr": -0.61, "Ru": -0.3}, "cells": [{"contact_face": "(0001)", "contact_strains_percent": [-1.0, -1.0], "area_angstrom2": 89.7, "formula": "Ru65Si113Zr34", "electron_barrier_eV": 0.37, "hole_barrier_eV": 0.75, "interface_energy_J_per_m2": -0.65, "rough_electron_barriers_at_the_semiconductors_upper_and_lower_faces_from_the_field_in_its_middle_eV": [0.55, 0.19], "depth_of_the_deepest_atom_whose_bonding_differs_from_the_bulks_angstrom": 3.9, "k_mesh": [4, 4, 1], "largest_force_eV_per_angstrom": 0.133, "relaxation_settled": true, "thickest_mixed_layer_angstrom": 2.6, "contact_atoms": 99, "contact_atoms_over_3.6_angstrom_from_the_semiconductors": 61, "structure_from_the_learned_potential": {"lattice_angstrom": [[-1.923, 9.993, 0.0], [-7.693, -6.662, 0.0], [0.976, 1.928, 41.908]], "species": ["Zr", "Zr", "Zr", "Zr", "Ru", "Ru", "Ru", "Ru", "Zr", "Zr", "Zr", "Zr", "Si", "Si", "Si", "Si", "Si", "Si", "Ru", "Si", "Ru", "Ru", "Ru", "Ru", "Si", "Si", "Ru", "Si", "Si", "Si", "Si", "Si", "Zr", "Si", "Si", "Si", "Si", "Si", "Si", "Si", "Si", "Si", "Si", "Si", "Si", "Si", "Si", "Si", "Si", "Si", "Si", "Si", "Si", "Si", "Si", "Si", "Si", "Si", "Si", "Si", "Si", "Si", "Si", "Si", "Si", "Si", "Si", "Si", "Si", "Si", "Si", "Si", "Si", "Si", "Si", "Si", "Si", "Si", "Si", "Si", "Si", "Si", "Si", "Si", "Si", "Si", "Si", "Si", "Si", "Si", "Si", "Si", "Si", "Si", "Si", "Si", "Si", "Si", "Si", "Si", "Si", "Si", "Si", "Si", "Si", "Si", "Si", "Si", "Si", "Si", "Si", "Si", "Si", "Si", "Si", "Si", "Si", "Si", "Si", "Si", "Si", "Si", "Zr", "Si", "Si", "Ru", "Si", "Si", "Ru", "Ru", "Ru", "Ru", "Ru", "Ru", "Si", "Si", "Si", "Si", "Si", "Si", "Zr", "Zr", "Zr", "Zr", "Ru", "Ru", "Ru", "Ru", "Zr", "Zr", "Zr", "Zr", "Ru", "Ru", "Ru", "Ru", "Ru", "Ru", "Ru", "Ru", "Ru", "Ru", "Ru", "Ru", "Zr", "Zr", "Zr", "Zr", "Ru", "Ru", "Ru", "Ru", "Zr", "Zr", "Zr", "Zr", "Ru", "Ru", "Ru", "Ru", "Ru", "Ru", "Ru", "Ru", "Ru", "Ru", "Ru", "Ru", "Zr", "Zr", "Zr", "Zr", "Ru", "Ru", "Ru", "Ru", "Zr", "Zr", "Zr", "Zr", "Ru", "Ru", "Ru", "Ru", "Ru", "Ru", "Ru", "Ru", "Ru", "Ru", "Ru", "Ru"], "cartesian_positions_angstrom": [[-3.884, -0.923, -15.043], [-7.798, -4.278, -15.024], [-4.944, 4.114, -14.949], [-8.729, 0.736, -14.945], [-0.984, -0.366, -14.495], [-4.805, -3.606, -14.488], [-2.015, 4.646, -14.367], [-5.863, 1.297, -14.274], [-3.882, 6.825, -13.848], [-6.725, -1.522, -13.728], [-3.081, 1.942, -13.648], [-8.0, 3.544, -13.624], [-2.341, -0.702, -12.628], [-0.984, 3.457, -12.593], [-5.655, 2.92, -12.471], [-4.83, 0.105, -12.485], [-5.884, 5.376, -12.481], [-7.438, 0.968, -12.434], [-6.354, -3.876, -12.346], [-1.659, 5.897, -12.251], [-2.066, 8.292, -12.129], [-0.884, 1.15, -12.079], [-4.161, -2.163, -12.054], [-3.662, 4.379, -12.022], [-3.746, 6.654, -10.965], [-6.544, -5.62, -10.884], [-3.329, 0.454, -10.723], [-7.524, -0.664, -10.646], [-2.237, 2.684, -10.604], [-6.019, -2.512, -10.492], [-4.624, 2.56, -10.455], [-0.977, -0.43, -10.301], [-7.463, 2.17, -10.006], [-3.491, -1.736, -9.903], [-3.85, 6.662, -8.441], [-3.821, 0.16, -8.343], [-1.868, 3.291, -8.325], [-7.75, -0.04, -8.292], [-5.633, 3.3, -8.283], [-5.762, -3.263, -8.257], [-1.948, 9.946, -8.171], [-7.652, 4.449, -7.556], [-3.817, -2.173, -7.491], [-3.765, 4.46, -7.5], [-1.971, 7.728, -7.461], [-5.803, 1.089, -7.457], [-7.696, -2.242, -7.445], [-1.906, 1.137, -7.391], [-7.693, -2.221, -5.104], [-1.923, 7.773, -5.104], [-5.77, 1.11, -5.104], [-7.693, 4.442, -5.104], [-1.923, 1.11, -5.104], [-3.846, 4.442, -5.104], [-3.846, -2.221, -5.104], [-5.77, -1.11, -4.318], [-7.693, 2.221, -4.318], [-3.846, 2.221, -4.318], [-5.77, 5.552, -4.318], [-7.693, -4.442, -4.318], [-1.923, 5.552, -4.318], [-1.923, -1.11, -4.318], [-5.77, -1.11, -1.963], [-7.693, 2.221, -1.963], [-3.846, 2.221, -1.963], [-5.77, 5.552, -1.963], [-7.693, -4.442, -1.963], [-1.923, 5.552, -1.963], [-1.923, -1.11, -1.963], [-3.846, 0.0, -1.178], [-5.77, 3.331, -1.178], [-1.923, 3.331, -1.178], [-3.846, 6.662, -1.178], [-5.77, -3.331, -1.178], [-7.693, 0.0, -1.178], [-1.923, 9.993, -1.178], [-3.846, 0.0, 1.178], [-5.77, 3.331, 1.178], [-1.923, 3.331, 1.178], [-3.846, 6.662, 1.178], [-5.77, -3.331, 1.178], [-7.693, 0.0, 1.178], [-1.923, 9.993, 1.178], [-1.923, 1.11, 1.963], [-3.846, 4.442, 1.963], [-7.693, -2.221, 1.963], [-1.923, 7.773, 1.963], [-3.846, -2.221, 1.963], [-5.77, 1.11, 1.963], [-7.693, 4.442, 1.963], [-1.923, 1.11, 4.318], [-3.846, 4.442, 4.318], [-7.693, -2.221, 4.318], [-1.923, 7.773, 4.318], [-3.846, -2.221, 4.318], [-5.77, 1.11, 4.318], [-7.693, 4.442, 4.318], [-7.693, -4.442, 5.104], [-1.923, 5.552, 5.104], [-5.77, -1.11, 5.104], [-7.693, 2.221, 5.104], [-1.923, -1.11, 5.104], [-3.846, 2.221, 5.104], [-5.77, 5.552, 5.104], [-5.781, -1.06, 7.41], [-7.755, -4.448, 7.444], [-3.833, 2.232, 7.449], [-7.711, 2.252, 7.454], [-1.921, 5.511, 7.446], [-5.81, 5.579, 7.473], [-1.931, -1.216, 7.599], [-5.867, -3.258, 8.15], [-5.772, 3.346, 8.187], [-7.702, 0.065, 8.225], [-3.87, 0.02, 8.271], [-9.608, 3.336, 8.294], [-1.934, 3.316, 8.331], [-3.836, 6.392, 8.53], [-1.404, 6.719, 10.272], [-6.523, -2.677, 10.318], [-5.268, 3.902, 10.405], [-4.369, 0.518, 10.554], [-3.629, 8.399, 10.576], [-6.744, 0.192, 10.616], [-9.389, 3.549, 10.66], [-3.17, 5.135, 10.754], [-1.71, 3.235, 10.747], [-6.927, 5.451, 11.286], [-7.378, -4.278, 11.816], [-7.971, -1.411, 11.896], [-3.872, 2.457, 11.929], [-8.324, 1.535, 12.054], [-5.291, -2.371, 12.311], [-3.238, -0.399, 12.391], [-1.7, 1.314, 12.51], [-6.272, 2.889, 12.541], [-2.396, 6.473, 12.596], [-4.905, 7.174, 12.751], [-4.346, 4.727, 12.782], [-8.518, 3.758, 12.878], [-5.874, 0.286, 13.393], [-1.924, 3.796, 13.779], [-2.94, 8.818, 13.994], [-6.776, 5.47, 14.037], [-8.606, -0.132, 14.459], [-4.881, 3.169, 14.549], [-7.874, -5.091, 14.53], [-3.946, -1.704, 14.647], [-6.779, -2.288, 14.915], [-3.094, 1.048, 15.023], [-7.645, 2.527, 15.126], [-3.849, 6.021, 15.172], [-3.4, 3.522, 16.702], [-7.222, 0.148, 16.674], [-2.429, -1.469, 16.728], [-6.305, -4.808, 16.626], [-1.07, 2.704, 16.658], [-4.902, -0.625, 16.72], [-1.979, 7.694, 16.637], [-5.858, 4.361, 16.702], [-1.489, 5.134, 16.615], [-5.351, 1.801, 16.728], [-0.573, 0.146, 16.665], [-4.413, -3.194, 16.746], [-3.888, 6.003, 18.267], [-7.764, 2.677, 18.244], [-2.945, 1.018, 18.249], [-6.811, -2.332, 18.197], [-4.87, 3.223, 18.876], [-8.705, -0.111, 18.832], [-3.918, -1.753, 18.878], [-7.76, -5.088, 18.831], [-1.988, 3.791, 19.448], [-5.84, 0.455, 19.459], [-2.946, 8.777, 19.438], [-6.797, 5.45, 19.436], [-4.384, 4.655, 21.047], [-8.225, 1.316, 21.01], [-3.419, -0.34, 21.033], [-7.263, -3.676, 20.989], [-4.852, 7.086, 21.012], [-8.695, 3.758, 20.989], [-3.892, 2.099, 21.046], [-7.739, -1.236, 21.02], [-2.505, 6.282, 21.023], [-6.352, 2.953, 21.054], [-1.545, 1.282, 20.986], [-5.403, -2.051, 21.006], [-1.988, 3.796, 22.581], [-5.837, 0.464, 22.592], [-2.94, 8.781, 22.564], [-6.801, 5.45, 22.585], [-4.879, 3.242, 23.234], [-8.713, -0.107, 23.196], [-3.928, -1.779, 23.162], [-7.754, -5.084, 23.151], [-3.918, 5.997, 23.792], [-7.748, 2.669, 23.79], [-2.947, 1.036, 23.745], [-6.795, -2.306, 23.755], [-3.398, 3.531, 25.429], [-7.235, 0.174, 25.39], [-2.402, -1.464, 25.236], [-6.253, -4.795, 25.294], [-1.048, 2.712, 25.322], [-4.888, -0.61, 25.311], [-2.006, 7.698, 25.364], [-5.865, 4.37, 25.438], [-1.533, 5.147, 25.382], [-5.362, 1.815, 25.414], [-0.526, 0.149, 25.315], [-4.392, -3.162, 25.393]]}, "structure_relaxed_in_r2scan": {"lattice_angstrom": [[-1.923, 9.993, 0.0], [-7.693, -6.662, 0.0], [0.965, 1.931, 41.928]], "species": ["Zr", "Zr", "Zr", "Zr", "Ru", "Ru", "Ru", "Ru", "Zr", "Zr", "Zr", "Zr", "Si", "Si", "Si", "Si", "Si", "Si", "Ru", "Si", "Ru", "Ru", "Ru", "Ru", "Si", "Si", "Ru", "Si", "Si", "Si", "Si", "Si", "Zr", "Si", "Si", "Si", "Si", "Si", "Si", "Si", "Si", "Si", "Si", "Si", "Si", "Si", "Si", "Si", "Si", "Si", "Si", "Si", "Si", "Si", "Si", "Si", "Si", "Si", "Si", "Si", "Si", "Si", "Si", "Si", "Si", "Si", "Si", "Si", "Si", "Si", "Si", "Si", "Si", "Si", "Si", "Si", "Si", "Si", "Si", "Si", "Si", "Si", "Si", "Si", "Si", "Si", "Si", "Si", "Si", "Si", "Si", "Si", "Si", "Si", "Si", "Si", "Si", "Si", "Si", "Si", "Si", "Si", "Si", "Si", "Si", "Si", "Si", "Si", "Si", "Si", "Si", "Si", "Si", "Si", "Si", "Si", "Si", "Si", "Si", "Si", "Si", "Si", "Zr", "Si", "Si", "Ru", "Si", "Si", "Ru", "Ru", "Ru", "Ru", "Ru", "Ru", "Si", "Si", "Si", "Si", "Si", "Si", "Zr", "Zr", "Zr", "Zr", "Ru", "Ru", "Ru", "Ru", "Zr", "Zr", "Zr", "Zr", "Ru", "Ru", "Ru", "Ru", "Ru", "Ru", "Ru", "Ru", "Ru", "Ru", "Ru", "Ru", "Zr", "Zr", "Zr", "Zr", "Ru", "Ru", "Ru", "Ru", "Zr", "Zr", "Zr", "Zr", "Ru", "Ru", "Ru", "Ru", "Ru", "Ru", "Ru", "Ru", "Ru", "Ru", "Ru", "Ru", "Zr", "Zr", "Zr", "Zr", "Ru", "Ru", "Ru", "Ru", "Zr", "Zr", "Zr", "Zr", "Ru", "Ru", "Ru", "Ru", "Ru", "Ru", "Ru", "Ru", "Ru", "Ru", "Ru", "Ru"], "cartesian_positions_angstrom": [[-3.856, -0.89, -15.066], [-7.809, -4.284, -15.038], [-4.966, 4.115, -14.986], [-8.706, 0.756, -14.963], [-0.981, -0.376, -14.535], [-4.817, -3.61, -14.521], [-1.926, 4.652, -14.362], [-5.857, 1.299, -14.315], [-3.89, 6.834, -13.919], [-6.737, -1.555, -13.793], [-3.075, 1.964, -13.688], [-7.971, 3.558, -13.674], [-2.345, -0.678, -12.658], [-0.954, 3.438, -12.564], [-5.625, 2.917, -12.515], [-4.766, 0.063, -12.581], [-5.862, 5.38, -12.518], [-7.4, 0.942, -12.496], [-6.333, -3.921, -12.372], [-1.648, 5.94, -12.336], [-1.996, 8.335, -12.099], [-0.932, 1.144, -12.017], [-4.119, -2.173, -11.982], [-3.65, 4.401, -12.01], [-3.711, 6.67, -11.055], [-6.521, -5.749, -10.969], [-3.389, 0.531, -10.718], [-7.506, -0.721, -10.722], [-2.227, 2.698, -10.613], [-6.025, -2.565, -10.527], [-4.606, 2.679, -10.469], [-0.964, -0.47, -10.268], [-7.298, 2.077, -10.094], [-3.205, -1.667, -9.925], [-3.835, 6.642, -8.451], [-3.852, 0.114, -8.316], [-1.865, 3.277, -8.33], [-7.76, -0.067, -8.319], [-5.651, 3.308, -8.256], [-5.774, -3.277, -8.292], [-1.96, 9.941, -8.162], [-7.659, 4.447, -7.554], [-3.829, -2.222, -7.479], [-3.761, 4.439, -7.493], [-1.963, 7.716, -7.452], [-5.811, 1.067, -7.467], [-7.694, -2.256, -7.447], [-1.93, 1.118, -7.396], [-7.693, -2.221, -5.104], [-1.923, 7.773, -5.104], [-5.77, 1.11, -5.104], [-7.693, 4.442, -5.104], [-1.923, 1.11, -5.104], [-3.846, 4.442, -5.104], [-3.846, -2.221, -5.104], [-5.77, -1.11, -4.318], [-7.693, 2.221, -4.318], [-3.846, 2.221, -4.318], [-5.77, 5.552, -4.318], [-7.693, -4.442, -4.318], [-1.923, 5.552, -4.318], [-1.923, -1.11, -4.318], [-5.77, -1.11, -1.963], [-7.693, 2.221, -1.963], [-3.846, 2.221, -1.963], [-5.77, 5.552, -1.963], [-7.693, -4.442, -1.963], [-1.923, 5.552, -1.963], [-1.923, -1.11, -1.963], [-3.846, 0.0, -1.178], [-5.77, 3.331, -1.178], [-1.923, 3.331, -1.178], [-3.846, 6.662, -1.178], [-5.77, -3.331, -1.178], [-7.693, 0.0, -1.178], [-1.923, 9.993, -1.178], [-3.846, 0.0, 1.178], [-5.77, 3.331, 1.178], [-1.923, 3.331, 1.178], [-3.846, 6.662, 1.178], [-5.77, -3.331, 1.178], [-7.693, 0.0, 1.178], [-1.923, 9.993, 1.178], [-1.923, 1.11, 1.963], [-3.846, 4.442, 1.963], [-7.693, -2.221, 1.963], [-1.923, 7.773, 1.963], [-3.846, -2.221, 1.963], [-5.77, 1.11, 1.963], [-7.693, 4.442, 1.963], [-1.923, 1.11, 4.318], [-3.846, 4.442, 4.318], [-7.693, -2.221, 4.318], [-1.923, 7.773, 4.318], [-3.846, -2.221, 4.318], [-5.77, 1.11, 4.318], [-7.693, 4.442, 4.318], [-7.693, -4.442, 5.104], [-1.923, 5.552, 5.104], [-5.77, -1.11, 5.104], [-7.693, 2.221, 5.104], [-1.923, -1.11, 5.104], [-3.846, 2.221, 5.104], [-5.77, 5.552, 5.104], [-5.797, -1.082, 7.411], [-7.739, -4.461, 7.441], [-3.822, 2.23, 7.448], [-7.718, 2.247, 7.446], [-1.95, 5.507, 7.455], [-5.795, 5.583, 7.481], [-1.928, -1.223, 7.597], [-5.856, -3.274, 8.191], [-5.771, 3.339, 8.179], [-7.716, 0.066, 8.232], [-3.895, 0.013, 8.282], [-9.606, 3.33, 8.313], [-1.908, 3.305, 8.32], [-3.844, 6.378, 8.575], [-1.464, 6.746, 10.247], [-6.516, -2.66, 10.348], [-5.265, 3.912, 10.391], [-4.372, 0.572, 10.535], [-3.586, 8.458, 10.519], [-6.794, 0.36, 10.536], [-9.328, 3.554, 10.688], [-3.176, 5.098, 10.748], [-1.66, 3.255, 10.714], [-6.899, 5.473, 11.262], [-7.371, -4.292, 11.814], [-7.962, -1.377, 11.816], [-3.87, 2.475, 11.909], [-8.322, 1.565, 12.016], [-5.284, -2.396, 12.336], [-3.278, -0.404, 12.372], [-1.694, 1.268, 12.415], [-6.264, 2.904, 12.555], [-2.411, 6.499, 12.589], [-4.885, 7.19, 12.735], [-4.365, 4.732, 12.79], [-8.517, 3.763, 12.915], [-5.832, 0.272, 13.316], [-1.911, 3.813, 13.648], [-2.952, 8.835, 14.013], [-6.741, 5.452, 14.023], [-8.579, -0.163, 14.437], [-4.86, 3.148, 14.545], [-7.92, -5.098, 14.506], [-3.942, -1.691, 14.656], [-6.786, -2.304, 14.808], [-3.084, 1.071, 14.929], [-7.608, 2.488, 15.099], [-3.812, 6.014, 15.145], [-3.403, 3.52, 16.691], [-7.209, 0.12, 16.645], [-2.412, -1.477, 16.74], [-6.305, -4.792, 16.591], [-1.078, 2.718, 16.628], [-4.908, -0.629, 16.686], [-1.966, 7.708, 16.625], [-5.871, 4.364, 16.712], [-1.478, 5.136, 16.644], [-5.351, 1.8, 16.724], [-0.558, 0.134, 16.709], [-4.419, -3.191, 16.737], [-3.89, 6.004, 18.242], [-7.774, 2.682, 18.22], [-2.959, 1.017, 18.194], [-6.81, -2.334, 18.14], [-4.856, 3.226, 18.863], [-8.718, -0.106, 18.826], [-3.927, -1.742, 18.862], [-7.766, -5.074, 18.817], [-1.984, 3.784, 19.437], [-5.86, 0.453, 19.442], [-2.952, 8.783, 19.434], [-6.79, 5.456, 19.421], [-4.386, 4.674, 21.049], [-8.229, 1.334, 21.038], [-3.416, -0.317, 21.01], [-7.251, -3.652, 20.986], [-4.865, 7.095, 21.002], [-8.686, 3.769, 20.96], [-3.887, 2.097, 21.034], [-7.753, -1.23, 21.015], [-2.521, 6.288, 20.979], [-6.35, 2.946, 21.014], [-1.538, 1.283, 20.97], [-5.408, -2.041, 20.99], [-1.978, 3.784, 22.566], [-5.846, 0.461, 22.566], [-2.958, 8.784, 22.557], [-6.798, 5.443, 22.562], [-4.891, 3.225, 23.213], [-8.742, -0.108, 23.194], [-3.937, -1.787, 23.157], [-7.755, -5.086, 23.138], [-3.899, 5.992, 23.793], [-7.758, 2.665, 23.804], [-2.968, 1.034, 23.744], [-6.787, -2.31, 23.757], [-3.406, 3.525, 25.374], [-7.235, 0.163, 25.33], [-2.401, -1.47, 25.212], [-6.253, -4.793, 25.29], [-1.052, 2.712, 25.283], [-4.888, -0.61, 25.305], [-1.994, 7.703, 25.402], [-5.859, 4.376, 25.384], [-1.539, 5.141, 25.404], [-5.377, 1.816, 25.409], [-0.541, 0.146, 25.271], [-4.403, -3.166, 25.349]]}}, {"contact_face": "(10-10)", "contact_strains_percent": [2.8, -1.0], "area_angstrom2": 89.7, "formula": "Ru39Si111Zr27", "electron_barrier_eV": 0.29, "hole_barrier_eV": 0.83, "interface_energy_J_per_m2": -0.51, "rough_electron_barriers_at_the_semiconductors_upper_and_lower_faces_from_the_field_in_its_middle_eV": [0.21, 0.37], "depth_of_the_deepest_atom_whose_bonding_differs_from_the_bulks_angstrom": 3.8, "k_mesh": [4, 4, 1], "largest_force_eV_per_angstrom": 0.076, "relaxation_settled": true, "thickest_mixed_layer_angstrom": 2.9, "contact_atoms": 66, "contact_atoms_over_3.6_angstrom_from_the_semiconductors": 32, "structure_from_the_learned_potential": {"lattice_angstrom": [[-1.923, 9.993, 0.0], [-7.693, -6.662, 0.0], [1.722, 6.977, 35.959]], "species": ["Ru", "Ru", "Ru", "Ru", "Ru", "Ru", "Ru", "Ru", "Zr", "Zr", "Zr", "Zr", "Ru", "Ru", "Si", "Zr", "Si", "Zr", "Zr", "Zr", "Si", "Si", "Si", "Si", "Si", "Si", "Ru", "Ru", "Ru", "Si", "Si", "Si", "Si", "Si", "Zr", "Si", "Si", "Si", "Si", "Si", "Si", "Si", "Si", "Si", "Si", "Si", "Si", "Si", "Si", "Si", "Si", "Si", "Si", "Si", "Si", "Si", "Si", "Si", "Si", "Si", "Si", "Si", "Si", "Si", "Si", "Si", "Si", "Si", "Si", "Si", "Si", "Si", "Si", "Si", "Si", "Si", "Si", "Si", "Si", "Si", "Si", "Si", "Si", "Si", "Si", "Si", "Si", "Si", "Si", "Si", "Si", "Si", "Si", "Si", "Si", "Si", "Si", "Si", "Si", "Si", "Si", "Si", "Si", "Si", "Si", "Si", "Si", "Si", "Si", "Si", "Si", "Si", "Si", "Si", "Si", "Si", "Si", "Si", "Si", "Zr", "Si", "Zr", "Si", "Si", "Si", "Si", "Si", "Si", "Si", "Ru", "Si", "Si", "Si", "Si", "Ru", "Si", "Ru", "Si", "Ru", "Zr", "Zr", "Zr", "Zr", "Ru", "Ru", "Zr", "Zr", "Zr", "Zr", "Ru", "Ru", "Ru", "Ru", "Ru", "Ru", "Ru", "Ru", "Ru", "Ru", "Ru", "Ru", "Zr", "Zr", "Zr", "Zr", "Ru", "Ru", "Ru", "Ru", "Zr", "Zr", "Zr", "Zr", "Ru", "Ru", "Ru", "Ru"], "cartesian_positions_angstrom": [[-5.254, -1.781, -15.475], [-4.281, 4.896, -15.377], [-1.401, 1.59, -15.399], [-8.133, 1.596, -15.4], [-6.715, 5.697, -14.6], [-4.75, 7.42, -14.585], [-2.888, 9.079, -14.588], [-8.601, 4.138, -14.514], [-7.552, -2.974, -14.087], [-3.718, 0.352, -14.014], [-1.924, 6.13, -13.921], [-5.798, 2.697, -13.93], [-6.659, -0.095, -13.811], [-2.809, 3.286, -13.484], [-2.059, -1.61, -12.561], [-4.883, -2.213, -12.566], [-7.319, 4.654, -12.515], [-8.676, 2.064, -12.496], [-4.56, 5.337, -12.447], [-1.114, 1.249, -12.442], [-7.54, -1.046, -11.843], [-5.586, 0.602, -11.774], [-3.883, 2.234, -11.634], [-1.843, 4.137, -11.384], [-7.1, -3.456, -11.341], [-2.416, 6.798, -11.148], [-3.35, -0.219, -10.948], [-6.378, 2.963, -10.888], [-4.951, -4.117, -10.46], [-0.994, -0.662, -10.432], [-8.61, 4.093, -10.429], [-4.889, 7.341, -10.374], [-7.522, 0.839, -10.254], [-4.872, 4.589, -9.916], [-5.762, -1.325, -9.63], [-1.93, 3.436, -8.663], [-3.678, 0.017, -8.494], [-5.963, 3.091, -8.42], [-3.883, 6.738, -8.258], [-0.056, 0.022, -8.251], [-5.62, -3.542, -8.172], [-7.656, 0.047, -8.052], [-3.846, 4.428, -7.651], [-7.702, -2.312, -7.559], [-1.923, 1.264, -7.528], [-5.613, 1.011, -7.439], [-1.95, 7.791, -7.429], [-7.688, 4.295, -7.378], [-3.829, -2.166, -7.395], [-7.693, -2.221, -5.104], [-1.923, 7.773, -5.104], [-5.77, 1.11, -5.104], [-7.693, 4.442, -5.104], [-1.923, 1.11, -5.104], [-3.846, 4.442, -5.104], [-3.846, -2.221, -5.104], [-5.77, -1.11, -4.318], [-7.693, 2.221, -4.318], [-3.846, 2.221, -4.318], [-5.77, 5.552, -4.318], [-7.693, -4.442, -4.318], [-1.923, 5.552, -4.318], [-1.923, -1.11, -4.318], [-5.77, -1.11, -1.963], [-7.693, 2.221, -1.963], [-3.846, 2.221, -1.963], [-5.77, 5.552, -1.963], [-7.693, -4.442, -1.963], [-1.923, 5.552, -1.963], [-1.923, -1.11, -1.963], [-3.846, 0.0, -1.178], [-5.77, 3.331, -1.178], [-1.923, 3.331, -1.178], [-3.846, 6.662, -1.178], [-5.77, -3.331, -1.178], [-7.693, 0.0, -1.178], [-1.923, 9.993, -1.178], [-3.846, 0.0, 1.178], [-5.77, 3.331, 1.178], [-1.923, 3.331, 1.178], [-3.846, 6.662, 1.178], [-5.77, -3.331, 1.178], [-7.693, 0.0, 1.178], [-1.923, 9.993, 1.178], [-1.923, 1.11, 1.963], [-3.846, 4.442, 1.963], [-7.693, -2.221, 1.963], [-1.923, 7.773, 1.963], [-3.846, -2.221, 1.963], [-5.77, 1.11, 1.963], [-7.693, 4.442, 1.963], [-1.923, 1.11, 4.318], [-3.846, 4.442, 4.318], [-7.693, -2.221, 4.318], [-1.923, 7.773, 4.318], [-3.846, -2.221, 4.318], [-5.77, 1.11, 4.318], [-7.693, 4.442, 4.318], [-7.693, -4.442, 5.104], [-1.923, 5.552, 5.104], [-5.77, -1.11, 5.104], [-7.693, 2.221, 5.104], [-1.923, -1.11, 5.104], [-3.846, 2.221, 5.104], [-5.77, 5.552, 5.104], [-1.979, 5.536, 7.402], [-3.881, 2.21, 7.424], [-1.882, -1.192, 7.439], [-7.723, -4.492, 7.471], [-5.785, -1.124, 7.486], [-7.738, 2.189, 7.494], [-5.789, 5.564, 7.536], [-1.958, 3.322, 8.094], [-3.705, 0.007, 8.222], [-7.801, -0.043, 8.293], [-5.844, -3.325, 8.304], [-5.807, 3.299, 8.292], [-1.959, 9.938, 8.369], [-3.827, 6.642, 8.374], [-5.689, 0.364, 10.029], [-1.828, 3.615, 10.367], [-8.029, 4.657, 10.422], [-8.635, -0.753, 10.609], [-6.084, -2.473, 10.631], [-2.987, 0.323, 10.619], [-3.208, 7.065, 10.67], [-5.55, 3.048, 10.645], [-2.608, 9.409, 10.75], [-6.067, 6.055, 11.196], [-3.474, 2.38, 11.77], [-0.844, 2.082, 11.938], [-4.31, -1.456, 11.95], [-7.322, 1.953, 11.938], [-3.333, 4.819, 12.032], [-6.834, -0.629, 12.236], [-0.964, 4.454, 12.801], [-9.047, 3.542, 12.687], [-5.112, 1.021, 12.777], [-4.562, 6.763, 12.751], [-1.868, 7.283, 13.222], [-6.079, -3.529, 13.25], [-5.846, 4.025, 13.252], [-2.192, -0.195, 13.313], [-3.954, 1.895, 14.58], [-7.791, -1.407, 14.746], [-1.009, 2.319, 14.77], [-4.91, -1.02, 14.748], [-7.022, 1.456, 14.75], [-3.107, 4.785, 14.786], [-5.902, 6.108, 15.307], [-7.928, 4.37, 15.286], [-2.026, 9.406, 15.336], [-4.028, 7.664, 15.344], [-1.602, 6.901, 16.192], [-5.456, 3.552, 16.126], [-2.556, 0.208, 16.172], [-6.402, -3.116, 16.235], [-3.018, 2.748, 16.877], [-6.844, -0.578, 16.992], [-1.138, 4.375, 16.937], [-4.98, 1.029, 16.835], [-7.786, 2.365, 17.685], [-3.936, 5.708, 17.655], [-7.911, -5.237, 17.693], [-4.077, -1.918, 17.645], [-3.009, 8.611, 17.647], [-6.888, 5.152, 17.612], [-2.049, 3.492, 19.134], [-5.916, 0.288, 19.161], [-5.02, 3.073, 18.984], [-8.886, -0.267, 19.062], [-2.977, 0.676, 19.071], [-6.793, -2.643, 19.114], [-2.094, 9.376, 19.924], [-5.975, 6.076, 19.81], [-3.991, 7.732, 19.812], [-7.857, 4.416, 19.911]]}, "structure_relaxed_in_r2scan": {"lattice_angstrom": [[-1.923, 9.993, 0.0], [-7.693, -6.662, 0.0], [1.734, 7.055, 35.911]], "species": ["Ru", "Ru", "Ru", "Ru", "Ru", "Ru", "Ru", "Ru", "Zr", "Zr", "Zr", "Zr", "Ru", "Ru", "Si", "Zr", "Si", "Zr", "Zr", "Zr", "Si", "Si", "Si", "Si", "Si", "Si", "Ru", "Ru", "Ru", "Si", "Si", "Si", "Si", "Si", "Zr", "Si", "Si", "Si", "Si", "Si", "Si", "Si", "Si", "Si", "Si", "Si", "Si", "Si", "Si", "Si", "Si", "Si", "Si", "Si", "Si", "Si", "Si", "Si", "Si", "Si", "Si", "Si", "Si", "Si", "Si", "Si", "Si", "Si", "Si", "Si", "Si", "Si", "Si", "Si", "Si", "Si", "Si", "Si", "Si", "Si", "Si", "Si", "Si", "Si", "Si", "Si", "Si", "Si", "Si", "Si", "Si", "Si", "Si", "Si", "Si", "Si", "Si", "Si", "Si", "Si", "Si", "Si", "Si", "Si", "Si", "Si", "Si", "Si", "Si", "Si", "Si", "Si", "Si", "Si", "Si", "Si", "Si", "Si", "Si", "Zr", "Si", "Zr", "Si", "Si", "Si", "Si", "Si", "Si", "Si", "Ru", "Si", "Si", "Si", "Si", "Ru", "Si", "Ru", "Si", "Ru", "Zr", "Zr", "Zr", "Zr", "Ru", "Ru", "Zr", "Zr", "Zr", "Zr", "Ru", "Ru", "Ru", "Ru", "Ru", "Ru", "Ru", "Ru", "Ru", "Ru", "Ru", "Ru", "Zr", "Zr", "Zr", "Zr", "Ru", "Ru", "Ru", "Ru", "Zr", "Zr", "Zr", "Zr", "Ru", "Ru", "Ru", "Ru"], "cartesian_positions_angstrom": [[-5.225, -1.79, -15.435], [-4.284, 4.848, -15.355], [-1.417, 1.558, -15.376], [-8.135, 1.575, -15.409], [-6.712, 5.661, -14.58], [-4.72, 7.374, -14.536], [-2.88, 9.032, -14.564], [-8.602, 4.126, -14.483], [-7.54, -3.023, -14.09], [-3.712, 0.35, -13.96], [-1.879, 6.069, -13.92], [-5.801, 2.658, -13.874], [-6.654, -0.118, -13.808], [-2.782, 3.262, -13.461], [-2.049, -1.623, -12.54], [-4.912, -2.212, -12.579], [-7.333, 4.645, -12.507], [-8.658, 2.019, -12.506], [-4.576, 5.31, -12.477], [-1.102, 1.225, -12.421], [-7.52, -1.055, -11.862], [-5.577, 0.573, -11.785], [-3.899, 2.209, -11.654], [-1.792, 4.131, -11.444], [-7.074, -3.426, -11.331], [-2.434, 6.755, -11.162], [-3.316, -0.218, -10.942], [-6.434, 2.952, -10.862], [-4.957, -4.147, -10.452], [-1.018, -0.682, -10.413], [-8.628, 4.103, -10.423], [-4.935, 7.308, -10.387], [-7.525, 0.817, -10.255], [-4.857, 4.513, -9.935], [-5.818, -1.312, -9.624], [-1.943, 3.44, -8.659], [-3.674, 0.018, -8.498], [-5.981, 3.09, -8.396], [-3.906, 6.749, -8.274], [-0.055, 0.034, -8.263], [-5.584, -3.535, -8.184], [-7.681, 0.047, -8.032], [-3.866, 4.44, -7.628], [-7.687, -2.319, -7.561], [-1.928, 1.269, -7.534], [-5.618, 1.001, -7.435], [-1.973, 7.809, -7.43], [-7.692, 4.316, -7.373], [-3.831, -2.14, -7.384], [-7.693, -2.221, -5.104], [-1.923, 7.773, -5.104], [-5.77, 1.11, -5.104], [-7.693, 4.442, -5.104], [-1.923, 1.11, -5.104], [-3.846, 4.442, -5.104], [-3.846, -2.221, -5.104], [-5.77, -1.11, -4.318], [-7.693, 2.221, -4.318], [-3.846, 2.221, -4.318], [-5.77, 5.552, -4.318], [-7.693, -4.442, -4.318], [-1.923, 5.552, -4.318], [-1.923, -1.11, -4.318], [-5.77, -1.11, -1.963], [-7.693, 2.221, -1.963], [-3.846, 2.221, -1.963], [-5.77, 5.552, -1.963], [-7.693, -4.442, -1.963], [-1.923, 5.552, -1.963], [-1.923, -1.11, -1.963], [-3.846, 0.0, -1.178], [-5.77, 3.331, -1.178], [-1.923, 3.331, -1.178], [-3.846, 6.662, -1.178], [-5.77, -3.331, -1.178], [-7.693, 0.0, -1.178], [-1.923, 9.993, -1.178], [-3.846, 0.0, 1.178], [-5.77, 3.331, 1.178], [-1.923, 3.331, 1.178], [-3.846, 6.662, 1.178], [-5.77, -3.331, 1.178], [-7.693, 0.0, 1.178], [-1.923, 9.993, 1.178], [-1.923, 1.11, 1.963], [-3.846, 4.442, 1.963], [-7.693, -2.221, 1.963], [-1.923, 7.773, 1.963], [-3.846, -2.221, 1.963], [-5.77, 1.11, 1.963], [-7.693, 4.442, 1.963], [-1.923, 1.11, 4.318], [-3.846, 4.442, 4.318], [-7.693, -2.221, 4.318], [-1.923, 7.773, 4.318], [-3.846, -2.221, 4.318], [-5.77, 1.11, 4.318], [-7.693, 4.442, 4.318], [-7.693, -4.442, 5.104], [-1.923, 5.552, 5.104], [-5.77, -1.11, 5.104], [-7.693, 2.221, 5.104], [-1.923, -1.11, 5.104], [-3.846, 2.221, 5.104], [-5.77, 5.552, 5.104], [-1.978, 5.521, 7.408], [-3.882, 2.193, 7.442], [-1.895, -1.209, 7.433], [-7.713, -4.499, 7.474], [-5.795, -1.143, 7.509], [-7.754, 2.191, 7.491], [-5.777, 5.552, 7.528], [-1.946, 3.307, 8.136], [-3.732, -0.033, 8.217], [-7.804, -0.042, 8.304], [-5.817, -3.34, 8.313], [-5.826, 3.286, 8.281], [-1.989, 9.936, 8.37], [-3.823, 6.63, 8.388], [-5.683, 0.348, 10.096], [-1.776, 3.678, 10.41], [-8.001, 4.717, 10.406], [-8.599, -0.693, 10.644], [-6.039, -2.451, 10.661], [-3.017, 0.304, 10.603], [-3.135, 7.094, 10.668], [-5.631, 3.071, 10.645], [-2.615, 9.432, 10.729], [-6.036, 6.075, 11.234], [-3.535, 2.404, 11.637], [-0.902, 2.168, 11.994], [-4.254, -1.468, 12.0], [-7.349, 2.028, 11.996], [-3.29, 4.752, 12.163], [-6.791, -0.508, 12.276], [-0.945, 4.526, 12.855], [-9.121, 3.626, 12.635], [-5.083, 1.132, 12.825], [-4.447, 6.747, 12.695], [-1.843, 7.36, 13.314], [-6.043, -3.511, 13.284], [-5.803, 4.035, 13.308], [-2.2, -0.14, 13.36], [-3.882, 2.002, 14.593], [-7.743, -1.334, 14.763], [-0.981, 2.408, 14.816], [-4.908, -0.914, 14.758], [-6.986, 1.488, 14.761], [-3.053, 4.867, 14.909], [-5.869, 6.178, 15.293], [-7.902, 4.4, 15.289], [-1.986, 9.456, 15.31], [-4.017, 7.715, 15.339], [-1.574, 6.942, 16.278], [-5.426, 3.618, 16.171], [-2.534, 0.274, 16.212], [-6.374, -3.065, 16.266], [-2.984, 2.788, 16.915], [-6.828, -0.521, 16.996], [-1.081, 4.426, 16.972], [-4.937, 1.096, 16.837], [-7.779, 2.429, 17.678], [-3.936, 5.797, 17.697], [-7.891, -5.206, 17.72], [-4.067, -1.858, 17.611], [-3.001, 8.665, 17.627], [-6.861, 5.246, 17.595], [-2.036, 3.567, 19.135], [-5.901, 0.332, 19.15], [-5.011, 3.114, 18.964], [-8.849, -0.214, 19.094], [-2.961, 0.726, 19.091], [-6.764, -2.606, 19.106], [-2.079, 9.439, 19.918], [-5.929, 6.118, 19.802], [-3.962, 7.798, 19.798], [-7.823, 4.463, 19.896]]}}], "notes_on_the_results": {"notes": ["in all of its cells the two crystals have mixed, so the interface isn't abrupt: the barrier there is that of the mixed layer found, and not of the contact's own crystal and face, and the interface energy includes the heat of that reaction, as far as this thin cell and short search let it go", "the search could add or remove atoms at the chemical potentials given, as if from a reservoir, and the interface energy includes what that gained; had the two crystals been their only source, with pure elements left over, the same cells would give −0.33 J/m², or less if those elements reacted in turn"]}, "run_times": ["structure search with the learned potential PET-MAD, 2 runs (177 to 212 atoms): 1,383 to 1,582 s each on 16 vCPUs (AMD EPYC).", "r²SCAN relaxation in our DFT code, 2 runs (177 to 212 atoms): 262 to 614 s each on 16 vCPUs (AMD EPYC).", "r²SCAN single point in our DFT code (212 atoms): 1,077 s on 60 vCPUs (Intel Xeon).", "r²SCAN single point in our DFT code (177 atoms): 223 s on 16 vCPUs (AMD EPYC)."]}